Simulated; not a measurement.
{"formula": "Tl2CuMnCl6", "space_group": "I4/m", "property": "effective masses", "method": {"name": "r²SCAN+U without spin–orbit coupling or phonons, as the bare bands' conductivity masses, averaged over each edge's carriers at 300 K", "program": "The DFT code and BoltzTraP2 26.3.1", "known_error": "We have no test on magnets, whose masses depend strongly on the functional and the U."}, "notes": ["A carrier's mass is the harmonic mean over directions.", "The distance to the next band is the least at one k-point, among the states within 0.1 eV of the edge.", "A density-of-states mass is that of one band with both spins which would hold as many carriers.", "The moments are held in their order, which a real crystal may have lost at 300 K. Another order, even of nearly the same energy, can halve or double a heavy mass.", "These masses can depend strongly on the U, and with the same U two codes differed by a quarter in one of our tests. Real carriers in such a crystal may hop as small polarons, which are left out.", "Coordinates of k are in the reciprocal axes of the conventional cell.", "The remaining notes are on the crystal's structure and ground state.", "r²SCAN binds monovalent Cu in halides too weakly against divalent Cu and the metal, by 0.3 to 0.5 eV for each Cu atom in our tests against measurement. So it makes the real CuCl, CuBr and CuI unstable, and halides with less Cu too stable.", "r²SCAN+U can choose the wrong magnetic order, or give one to a crystal that really has none."], "caution": "Some of these results are doubtful; see the notes after them.", "values": {"electron_mass_mₑ": 0.95, "electron_masses_by_direction_mₑ": {"in the ab plane": 0.64, "along c": 41}, "electron_density_of_states_mass_mₑ": 2.9, "effective_density_of_conduction_states_at_300_K_per_cm3": 1.2e+20, "conduction_bottom_at": "zone-boundary point k = (0.5, 0, 0.5)", "distance_to_the_next_conduction_band_of_its_spin_eV": 3.71, "distance_to_the_conduction_bottom_of_the_other_spin_eV": 3.08, "hole_mass_mₑ": 0.89, "hole_masses_by_direction_mₑ": {"in the ab plane": 2.2, "along c": 0.41}, "hole_density_of_states_mass_mₑ": 1.0, "effective_density_of_valence_states_at_300_K_per_cm3": 2.5e+19, "valence_top_at": "Γ", "distance_to_the_next_valence_band_of_its_spin_eV": 1.02, "distance_to_the_valence_top_of_the_other_spin_eV": 0.84}, "structure": {"cell": {"a": 6.768, "c": 10.655}, "sites": [["Tl", "4d", 0, 0.5, 0.25], ["Cu", "2a", 0, 0, 0], ["Mn", "2b", 0, 0, 0.5], ["Cl", "4e", 0, 0, 0.2719], ["Cl", "8h", 0.1952, 0.2792, 0]], "relaxed_in": "r²SCAN+U (U = 1.7 eV on Mn)", "starting_structure": "a calculated one from the Alexandria database"}, "ground_state": {"method": "r²SCAN+U", "program": "dft", "energy_above_hull_meV_per_atom": 11, "magnetic_order": "ferrimagnetic"}, "notes_on_the_results": {"notes": ["The gap of these bands, 0.35 eV, is well under HSE06's, 1.61, but HSE06 can overstate the gaps of such compounds, so either may be the nearer.", "The real crystal may be a metal, without these band edges.", "The remaining notes are on the crystal's structure and ground state.", "The crystal's relaxation began in space group C2/m with 10 atoms in the primitive cell, and ended within 0.03 Å of the higher symmetry of space group I4/m.", "The gap depends on the magnetic order: on the k-points of the final runs in r²SCAN+U, an order with opposed spins at +2.1 meV per Mn has a gap about 0.3 eV wider than the given order's.", "The crystal has moments on Cu, which has no U, and in our tests on such compounds the gap in r²SCAN+U was typically a third of HSE06's."]}, "run_times": {"this_property": ["r²SCAN+U single point with band energies, 6 runs (10 atoms, 210 k-points, spin-polarised): from 22 s (bands at 1 k-point) to 65 s (bands at 320 k-points) on 16 vCPUs (Intel Xeon), summing to 4.0 min.", "BoltzTraP2, band interpolation and Boltzmann transport (10 atoms, 2 bands, 645 irreducible k-points): 7 s on 4 vCPUs (Intel Xeon).", "Together these used 65 vCPU-minutes."]}}